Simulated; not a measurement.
{"formula": "LaYGaSn", "space_group": "Amm2", "property": "magnetic ground state among collinear orders", "method": {"name": "r²SCAN", "program": "dft", "known_error": "On metals with no moment on V to Ni or in an f shell in our tests, it told rightly whether a magnet has a net moment or is an antiferromagnet in 4 of 7, gave moments to 7 of 18 that have no magnetic order, and made weak magnets' moments several times too large. Its competing phases and elements may have used any of our builds. Put on one zero, their energies agreed within 0.13 meV per atom in nine of ten, but about one magnetic run in fifty ended in another state."}, "notes": ["The moments are spins alone, and a site's is that within a sphere whose radius is about 0.4 of its atom's shortest bond.", "The values with spin–orbit coupling rest on a further run, with no atom moved and the spins started along c. All the others leave it out."], "caution": "Some of these results are doubtful; see the notes after them.", "structure": {"cell": {"a": 4.236, "b": 4.585, "c": 11.562}, "sites": [["La", "2a", 0, 0, 0], ["Y", "2b", 0.5, 0, 0.2813], ["Ga", "2b", 0.5, 0, 0.5609], ["Sn", "2a", 0, 0, 0.7168]], "relaxed_in": "r²SCAN", "starting_structure": "a calculated one from the Alexandria database"}, "values": {"magnetic_order": "antiferromagnetic", "kind_of_order_is_decided_in_this_method": false, "net_moment_μB_per_formula_unit": 0.0, "site_moments_μB": {"La": [0.1, -0.1], "Y": [0.16, -0.16]}, "with_spin_orbit": {"sizes_of_spin_moments_μB": {"Y": 0.16}}, "without_it_on_the_same_k_points": {"sizes_of_spin_moments_μB": {"Y": 0.16}}, "list_of_orders": [{"order": "parallel spins (0.1 μB on Y)", "energy_meV_per_magnetic_atom": 0}, {"order": "the ground state's order (spins opposed in all of the Y–Y pairs at 6.21 Å and none at 6.25 Å)", "energy_meV_per_magnetic_atom": 0.7}, {"order": "no moments", "energy_meV_per_magnetic_atom": 13.3}]}, "ground_state": {"method": "r²SCAN", "program": "dft", "energy_above_hull_meV_per_atom": 69}, "notes_on_the_results": {"notes": ["By their coarse meshes of k-points, the list's energies can be several meV off.", "The magnetic order is undecided, since the lowest states are too close to rank with confidence. One of them has a net moment of 0.7 μB per formula unit, and the values are for another. Spins are opposed in all of the La–Y pairs at 3.88 Å and in none at 4.02 Å. The spins form alternating (012) layers, 1.8 Å apart. Only some starts reach its moments, and DFT often gives such a metal moments that the real one lacks, so this one's may not be real.", "This is the lowest state found from eight collinear starts. The list's distances and energies, per La or Y atom, are from rougher runs with fewer k-points, on the structure relaxed from parallel spins. With the two compared states relaxed and with the full k-points, this state lies 3.6 meV per La or Y atom below parallel spins."]}}